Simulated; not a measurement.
{"formula": "Zr3PdPt2InAl2", "space_group": "Amm2", "property": "relaxed structure and formation energy", "method": {"name": "r²SCAN", "program": "dft", "known_error": "On alloys and other crystals with few anions or none in our tests, it missed measured formation enthalpies by 0.05 eV per atom and volumes by 1.5% on average. Its competing phases and elements may have used any of our builds. Put on one zero, their energies agreed within 0.13 meV per atom in nine of ten, but about one magnetic run in fifty ended in another state."}, "notes": ["A learned potential took the relaxation's first steps, and DFT finished it. No distortion of lower symmetry was looked for, except any that an order of spins or orbitals brings, so the crystal may be unstable against one.", "The values with spin–orbit coupling rest on a further run, with no atom moved. All the others leave it out.", "The hull is built from a list of measured and predicted phases of these elements, in the same method. Most of those were relaxed by a learned potential and then loosely by DFT, which in a few left the potential's cell as it was.", "In our tests the cohesive energies of 22 transition metals missed by 0.4 eV per atom on average, and a compound carries its elements' errors in proportion.", "The states at the Fermi level are averaged over about 0.1 eV.", "A label such as Zr1 counts that element's sites, in the structure's order.", "Our list of phases has no other structure of this formula, so none was compared."], "structure": {"cell": {"a": 3.624, "b": 12.451, "c": 7.305}, "sites": [["Zr", "2a", 0, 0, 0], ["Zr", "4d", 0, 0.2051, 0.3993], ["Pd", "2a", 0, 0, 0.6172], ["Pt", "4e", 0.5, 0.1713, 0.0903], ["In", "2b", 0.5, 0, 0.341], ["Al", "4e", 0.5, 0.1292, 0.7293]], "relaxed_in": "r²SCAN", "before_relaxation": {"source": "a calculated one from the Open Quantum Materials Database", "space_group": "Amm2", "cell": {"a": 3.625, "b": 12.549, "c": 7.35}, "sites": [["Zr", "2a", 0, 0, 0], ["Zr", "4d", 0, 0.2043, 0.4009], ["Pd", "2a", 0, 0, 0.6181], ["Pt", "4e", 0.5, 0.1716, 0.0917], ["In", "2b", 0.5, 0, 0.3405], ["Al", "4e", 0.5, 0.13, 0.732]]}}, "values": {"formation_energy_eV_per_atom": -0.977, "energy_above_hull_meV_per_atom": 10, "cohesive_energy_eV_per_atom": 5.66, "band_gap_eV": 0.0, "states_at_fermi_level_per_eV_per_atom": 0.26, "unenhanced_sommerfeld_coefficient_mJ_per_K2_per_mol_of_atoms": 0.6, "density_g_per_cm3": 9.46, "volume_Å3_per_atom": 18.31, "magnetic_order": "none", "formation_energy_with_spin_orbit_eV_per_atom": -0.977, "band_gap_with_spin_orbit_eV": 0.0, "states_at_fermi_level_with_spin_orbit_per_eV_per_atom": 0.26, "dimensions_of_bonding": 3, "is_polar": true, "nearest_neighbours_Å": {"Pd–Al": 2.56, "Pt–Al": 2.68, "Pd–In": 2.71, "Zr–Pt": 2.76, "Zr–Pd": 2.8}, "neighbours": {"Zr1": "1 Pd at 2.80 Å, 4 Pt at 2.88 Å, 2 In at 3.08 Å, 4 Al at 3.13 Å and 4 Zr (2 at 3.62 and 2 at 3.74 Å)", "Zr2": "4 Pt (2 at 2.76 and 2 at 2.93 Å), 1 Pd at 3.01 Å, 4 Al (2 at 3.01 and 2 at 3.16 Å), 2 In at 3.16 Å and 6 Zr at 3.62 to 3.88 Å", "Pd": "4 Al at 2.56 Å, 2 In at 2.71 Å and 3 Zr (1 at 2.80 and 2 at 3.01 Å)", "Pt": "2 Al at 2.68 and 2.69 Å, 6 Zr (2 at 2.76, 2 at 2.88 and 2 at 2.93 Å) and 1 In at 2.81 Å", "In": "2 Pd at 2.71 Å, 2 Pt at 2.81 Å, 6 Zr (2 at 3.08 and 4 at 3.16 Å) and 2 Al at 3.26 Å", "Al": "2 Pd at 2.56 Å, 2 Pt at 2.68 and 2.69 Å, 6 Zr (2 at 3.01, 2 at 3.13 and 2 at 3.16 Å), 1 Al at 3.22 Å and 1 In at 3.26 Å"}, "shortest_distances_of_other_pairs_Å": {"Pd–Pd": 3.62, "Pt–Pt": 3.62, "In–In": 3.62}, "lowest_mixture_of_other_formulas": [{"formula": "ZrPtAl", "space_group": "P-62c", "share_of_atoms": 0.667, "formation_energy_eV_per_atom": -1.139, "structure_is_from": "the Materials Project"}, {"formula": "ZrPdIn", "space_group": "P-62c", "share_of_atoms": 0.333, "formation_energy_eV_per_atom": -0.683, "structure_is_from": "our own calculations"}], "energy_above_that_mixture_meV_per_atom": 10}, "notes_on_the_results": {"notes": ["The formation energy is relative to ω-Zr (lower in r²SCAN than its usual form), fcc Pd (ferromagnetic in r²SCAN, unlike the real metal; the moments lower that metal by about 10 meV per Pd atom), fcc Pt, tetragonal In and fcc Al.", "No lower state came from starting with parallel spins."]}, "run_times": {"relaxation_and_ground_state": ["The learned potential PET-MAD, first guess at the structure, which DFT may not use (9 atoms): 11 s on 4 vCPUs (AMD EPYC).", "r²SCAN single point, 5 runs (9 atoms): from 16 s (224 k-points, light settings) to 32 s (224 k-points, spin-polarised, light settings) on 4 vCPUs (AMD EPYC), summing to 2.1 min.", "r²SCAN relaxation (9 atoms, 210 k-points, 6 steps): 13 s on 16 vCPUs (AMD EPYC).", "r²SCAN single point with band energies (9 atoms, 256 k-points, bands at 226 k-points): 12 s on 16 vCPUs (AMD EPYC).", "r²SCAN single point with density of states (9 atoms, 128 k-points, 1,024-point k-mesh for the density of states): 10 s on 16 vCPUs (AMD EPYC).", "r²SCAN+SOC single point with density of states (9 atoms, 128 k-points, 1,024-point k-mesh for the density of states): 34 s on 16 vCPUs (AMD EPYC).", "Together these used 28 vCPU-minutes."]}}